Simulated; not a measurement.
{"formula": "SrLaPd2P2", "space_group": "P-3m1", "property": "optical response and colour of a metal", "method": {"name": "r²SCAN", "program": "dft", "known_error": "In our tests on 21 metals, its reflectance near 633 nm missed the measured one by 4 percentage points in the median, but by 19 to 28 in copper, TiN and AuAl₂, and in an earlier test by 38 in VN."}, "notes": ["The spectrum is that of independent particles, without local fields or spin–orbit coupling. The free electrons' damping isn't calculated, but taken as 0.1 eV. The transitions between bands are smeared by 0.1 eV, and their lifetimes, which would smooth peaks and dips, are left out.", "A reflectance is a flat surface's at normal incidence, and the colour is that of its mirror reflection in daylight. They and ε are means over polarisations. The film is free-standing and has that mean ε, and the sunlight is AM1.5G. The sphere is far smaller than the wavelength, and a value for a range is a mean over photon energy. The dip is the lowest clear local minimum from 390 to 750 nm, and its place is only rough.", "r²SCAN misplaces the f levels of La, so the transitions from or to them are unreliable.", "The lowest plasmon is taken as the first energy at which ε₁ rises through zero with an ε₂ under 2, or under 5 if that zero is sharp. The strongest peak of energy loss can lie far higher. Over 8 eV ε₁ often grazes zero, so the plasmon can be many eV wide, and another zero could have counted. Its energy hasn't been tested against measurement."], "values": {"unscreened_plasma_energy_of_free_electrons_eV": 3.67, "least_unscreened_plasma_energy_over_polarisations_eV": 0.56, "polarisation_of_plasmon_and_onset": "across c", "lowest_plasmon_eV": 13.86, "interband_onset_eV": null, "reflectance_percent": {"450 nm": 31, "550 nm": 36, "633 nm": 37, "650 nm": 38}, "permittivity_at_633_nm": {"ε1": 4.2, "ε2": 8.2}, "dip_in_reflectance": {"wavelength_nm": 430, "reflectance_percent": 30}, "interband_ε2": {"0.5 eV": 19, "0.75 eV": 12, "1 eV": 7.4, "1.25 eV": 8.1, "1.5 eV": 11, "2 eV": 8.1, "3 eV": 7.2, "5 eV": 6.3}, "colour_CIELAB": {"L*": 67, "a*": -4, "b*": 5, "C*": 7}, "sunlight_absorbed_by_an_opaque_piece_percent": 56, "daylight_through_a_10_nm_film_percent": 41, "width_of_hyperbolic_range_eV": 0.7, "absorption_of_a_small_sphere_in_water_um2_per_um3": {"400 to 700 nm": 18, "700 to 1350 nm": 8.2}, "mean_interband_ε2_from_800_to_2500_nm": 11}, "structure": {"cell": {"a": 4.211, "c": 8.437}, "sites": [["Sr", "1a", 0, 0, 0], ["La", "1b", 0, 0, 0.5], ["Pd", "2d", "1/3", "2/3", 0.2543], ["P", "2d", "1/3", "2/3", 0.7382]], "relaxed_in": "r²SCAN", "starting_structure": "a calculated one from the Open Quantum Materials Database"}, "ground_state": {"method": "r²SCAN", "program": "dft", "energy_above_hull_meV_per_atom": 0, "magnetic_order": "none"}, "notes_on_the_results": {"notes": ["The free electrons' plasma energy is 3.67 eV (4.5 across c and 0.6 along c). The plasmon is given for light polarised across c, where the crystal conducts best. That polarisation's ε₁ first rises through zero at 1.40 eV, but with an ε₂ of 11 that is too damped to count as a plasmon. The lowest zero that is sharp, or has little loss, is the plasmon at 13.86 eV.", "Up to 8 eV, the mean ε₂ of the transitions between bands has 5 peaks, of which the lowest in energy and the most prominent are 20 at 0.6 eV, 13 at 1.6 eV, 12 at 2.4 eV and 11 at 3.2 eV. For light polarised across c, the ε₂ of the transitions between bands is already over 1 at 0.3 eV, the lowest energy that is looked at, so no onset is given. A clear window, in which it stays under 1 just above the plasmon, is looked for only where the plasmon lies under 5 eV.", "Between 0.5 and 5 eV, a small sphere of it in water absorbs with its most prominent peak at 2.64 eV, where its cross-section for each volume is 24 μm² per μm³ and ε is 0.81 + 8.1i for the polarisation that absorbs most. By 5 eV that cross-section has risen further, to 51. The sphere's plasmon needs ε₁ near −3.5 and a small ε₂.", "From 0.3 eV, the lowest energy that is looked at, to 1.00 eV the crystal is hyperbolic: ε₁ is negative for one polarisation and positive for another, and in both larger in size than ε₂. The loss matters least at 0.36 eV, where ε is −111 + 55i across c and 8.5 + 3.9i along c. Its upper end is set by the negative ε₁, and just beyond it ε is −13 + 13i across c."]}, "run_times": {"this_property": ["r²SCAN single point with independent-particle optics (6 atoms, 500 k-points, 65 empty bands): 13 min on 4 vCPUs (AMD EPYC)."]}}